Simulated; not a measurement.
{"material": "amorphous Ge₁₂Si₉S₇₉", "family": "selector and phase-change alloys", "design": {"base": "S", "second": "Si", "second_percent": 9, "third": "Ge", "third_percent": 12, "fourth": null, "fourth_percent": 0}, "nominal_atomic_percent": {"Ge": 12.0, "S": 79.0, "Si": 9.0}, "method": "One cell of this glass, which learned potentials quenched from the melt and DFT then relaxed. One cell's values scatter about the glass's. The melts were cooled under a load, which was chosen to bring six trial glasses near their measured densities. So fast a quench leaves more disorder than a real glass has, and the composition may really crystallise or unmix. VASP then calculated the cells in r²SCAN+rVV10 at one k-point, without spin. A cell counts as relaxed if no force is over 0.15 eV/Å. A learned potential proposes how the ions follow a strain or a field, and directions in which it slides are pinned. That can leave one cell's modulus a fifth too high. The moduli are Voigt's averages, an upper bound. Neighbours are counted within 0.4 Å of the sum of their covalent radii but not across four-membered rings, and their means are over the atoms. The mean bond length averages each kind of bond's median. The formation energy is from the elements' crystals and molecules, whose runs had their own cutoff and k-meshes, with no correction. The electrons' responses are plain r²SCAN's. The spectrum is of independent electrons on a finer mesh, with the empty bands raised by HSE06's shift. Tauc's line is fitted where α is 100,000 to 400,000 per cm. The index is at 1550 nm, from that spectrum alone. The index leaves out the defects' absorption, below the Tauc gap or under 0.25 eV in r²SCAN. A nearly gapless cell's index can be a fifth from the others'.", "check_against_measurements": {"summary": "Against measurements on chalcogenide films and glasses, this method's mean error, and its root-mean-square error in a change, were: density 3% low and 4% (32 cases, and 1 with no value); Young's modulus 14% low and 20% (32 cases); index 7% high and 11% (18 cases); dielectric constant κ 4% high and 24% (8 cases, and 2 with no value); Tauc gap 22% low and 29% (27 cases). Over amorphous materials of all sorts, they were 1% high and 2% for 50 bond lengths, and 1% high and 13% for 53 coordination numbers. Between like materials the Tauc gap did no better than predicting no change. There were too few cases to judge dielectric constant κ. No formation energy or thermal conductivity was compared.", "properties": {"density": {"bar": "met", "least_change_taken_as_resolved": "10%"}, "Young's modulus": {"bar": "missed, with an error in a change of 20%, against a bar of 13% and 44% for predicting no change", "least_change_taken_as_resolved": "22%"}, "refractive index": {"bar": "missed, with an error in a change of 11%, against a bar of 3.5% and 22% for predicting no change", "least_change_taken_as_resolved": "13%"}, "mean bond length": {"bar": "missed, with an error in a change of 2.7% among films, against a bar of 2% and 22% for predicting no change", "least_change_taken_as_resolved": "4%"}, "mean coordination number": {"bar": "missed, with an error in a change of 13% (15% among films), against a bar of 10% and 69% for predicting no change", "least_change_taken_as_resolved": "17%"}}, "failed": {"Tauc gap, between like materials": "an error in a change of 29%, against a bar of 9% and 24% for predicting no change"}}, "atoms_in_the_cell": {"Ge": 12, "S": 79, "Si": 9}, "density_g_per_cm3": 2.168, "youngs_modulus_gpa": 9.935, "mean_coordination": 2.42, "mean_bond_length_angstrom": 2.155, "formation_energy_ev_per_atom": -0.246, "static_dielectric_constant": 5.169, "refractive_index": 1.973, "bulk_modulus_gpa": 8.349, "shear_modulus_gpa": 3.816, "electronic_dielectric_constant": 3.976, "hse06_gap_between_levels_at_gamma_ev": 2.71, "failures": [], "structure_from_the_learned_potential": {"cubic_cell_side_angstrom": 14.127, "positions_angstrom": {"Ge": [[6.673, 9.209, 4.931], [13.871, 7.097, 3.917], [12.614, 9.377, 2.618], [6.508, 11.372, 7.61], [2.494, 1.508, 13.45], [7.073, 0.219, 5.461], [13.401, 1.484, 6.964], [13.173, 2.757, 9.568], [11.234, 12.565, 11.885], [5.415, 9.953, 1.932], [4.985, 3.723, 7.059], [12.767, 9.672, 11.126]], "S": [[8.274, 6.878, 10.084], [1.056, 5.179, 6.258], [10.722, 10.407, 11.595], [13.213, 5.401, 6.847], [4.423, 1.889, 4.243], [2.917, 13.687, 12.434], [3.057, 9.45, 12.341], [3.306, 5.983, 10.582], [10.093, 7.207, 7.232], [10.366, 3.936, 5.464], [11.614, 0.03, 0.246], [11.21, 11.935, 3.657], [1.841, 3.875, 2.344], [1.171, 0.904, 1.028], [12.816, 11.627, 2.486], [1.564, 6.875, 5.198], [1.296, 11.155, 0.328], [9.951, 1.108, 3.726], [6.237, 4.023, 9.975], [2.805, 9.641, 7.468], [3.62, 10.907, 8.918], [11.519, 12.892, 6.846], [7.934, 12.428, 6.244], [5.726, 5.46, 1.364], [6.997, 12.729, 12.015], [6.066, 0.419, 11.937], [4.891, 0.006, 4.899], [13.528, 13.372, 6.687], [8.159, 12.607, 10.298], [4.624, 5.889, 7.461], [7.625, 10.82, 9.464], [4.527, 12.411, 7.865], [0.234, 11.251, 11.023], [7.669, 1.723, 7.017], [4.251, 0.18, 11.012], [0.34, 2.713, 1.583], [5.734, 7.285, 4.242], [8.37, 3.018, 0.515], [1.78, 3.209, 12.179], [10.73, 8.894, 1.455], [4.122, 5.941, 12.515], [12.777, 4.804, 10.365], [0.175, 8.072, 1.965], [0.383, 8.15, 8.85], [0.802, 9.803, 7.551], [10.066, 3.139, 3.572], [12.849, 1.752, 11.551], [6.287, 7.549, 10.07], [9.697, 3.235, 11.272], [9.482, 11.799, 2.351], [4.878, 11.545, 0.476], [9.88, 13.705, 13.292], [8.682, 5.994, 2.539], [6.063, 9.251, 7.046], [10.244, 10.776, 0.804], [4.34, 2.605, 14.126], [11.268, 11.923, 8.584], [5.78, 10.946, 3.865], [12.529, 8.691, 4.736], [11.526, 13.551, 9.93], [11.613, 2.177, 8.087], [8.902, 9.165, 4.757], [2.218, 5.317, 0.91], [7.046, 3.485, 6.186], [3.532, 8.79, 1.732], [8.88, 5.972, 8.381], [4.841, 2.778, 9.068], [0.856, 2.245, 8.406], [11.544, 4.37, 13.724], [12.936, 12.961, 13.286], [3.388, 2.839, 5.722], [8.36, 5.918, 13.191], [7.174, 8.761, 1.306], [13.742, 8.497, 12.751], [12.556, 8.476, 9.256], [12.785, 5.236, 3.345], [7.959, 0.641, 3.448], [13.493, 2.348, 4.925], [9.282, 7.235, 5.354]], "Si": [[11.768, 3.567, 11.785], [9.48, 4.123, 13.166], [3.166, 4.254, 13.428], [7.744, 5.014, 0.895], [1.043, 10.075, 12.62], [6.798, 6.992, 2.442], [3.217, 10.236, 0.2], [5.153, 5.822, 9.536], [12.478, 4.225, 5.198]]}}, "structure_relaxed_by_dft": {"cubic_cell_side_angstrom": 14.096, "positions_angstrom": {"Ge": [[6.699, 9.089, 4.989], [13.851, 7.164, 3.786], [12.446, 9.397, 2.483], [6.786, 11.296, 7.639], [1.971, 1.736, 13.131], [7.291, 0.161, 5.527], [13.684, 1.548, 6.997], [13.163, 2.819, 9.542], [11.091, 12.433, 11.571], [5.26, 9.902, 2.058], [5.296, 3.724, 7.312], [12.809, 9.594, 10.917]], "S": [[8.361, 7.071, 10.216], [1.212, 5.271, 6.076], [10.724, 10.228, 11.367], [13.365, 5.399, 6.817], [4.713, 1.958, 4.425], [2.137, 13.943, 11.929], [3.061, 9.591, 12.372], [3.331, 6.111, 10.6], [10.095, 7.239, 7.268], [10.535, 3.925, 5.452], [11.391, 0.03, 14.016], [10.852, 11.795, 3.562], [1.844, 3.675, 2.377], [0.746, 1.026, 0.78], [12.535, 11.664, 2.452], [1.577, 7.033, 5.098], [1.133, 11.187, 0.315], [10.163, 1.113, 3.734], [6.34, 4.169, 10.325], [3.082, 9.711, 7.412], [3.907, 10.875, 8.969], [12.29, 12.67, 6.634], [8.184, 12.308, 6.205], [5.618, 5.3, 1.49], [6.293, 12.347, 11.956], [5.436, 0.081, 12.031], [5.104, 0.014, 4.95], [0.085, 13.445, 6.965], [7.849, 12.618, 10.554], [4.937, 5.92, 7.618], [7.905, 10.866, 9.537], [4.848, 12.388, 7.973], [0.225, 11.249, 10.9], [7.833, 1.568, 7.188], [3.787, 0.212, 10.783], [0.148, 2.808, 1.612], [5.673, 7.192, 4.329], [8.293, 2.899, 0.616], [1.29, 3.681, 12.252], [10.595, 8.801, 1.336], [3.88, 6.136, 12.61], [12.479, 4.807, 10.284], [0.056, 8.098, 1.794], [0.66, 8.215, 8.71], [1.095, 9.898, 7.463], [10.244, 3.151, 3.558], [12.788, 1.737, 11.465], [6.358, 7.698, 10.255], [9.55, 3.042, 11.303], [9.208, 11.663, 2.147], [4.725, 11.589, 0.695], [9.687, 13.475, 12.953], [8.596, 5.946, 2.546], [6.364, 9.139, 7.175], [10.074, 10.665, 0.636], [3.971, 2.574, 13.759], [11.591, 11.776, 8.304], [5.704, 10.833, 4.018], [12.438, 8.69, 4.618], [10.892, 13.327, 9.523], [11.768, 2.079, 7.966], [8.904, 8.953, 4.623], [2.206, 5.298, 1.165], [7.374, 3.439, 6.495], [3.328, 8.825, 1.832], [8.935, 6.09, 8.551], [5.068, 2.85, 9.357], [1.003, 2.517, 8.489], [11.406, 4.303, 13.675], [12.756, 12.882, 13.006], [3.698, 2.836, 5.956], [8.173, 5.751, 13.182], [6.967, 8.664, 1.343], [13.768, 8.456, 12.577], [12.776, 8.41, 9.002], [12.889, 5.208, 3.307], [8.174, 0.64, 3.519], [13.694, 2.329, 4.922], [9.255, 7.091, 5.403]], "Si": [[11.611, 3.491, 11.735], [9.342, 3.98, 13.176], [2.917, 4.407, 13.425], [7.632, 4.89, 0.961], [1.01, 10.12, 12.553], [6.679, 6.886, 2.496], [3.071, 10.3, 0.299], [5.274, 5.928, 9.736], [12.652, 4.207, 5.18]]}}, "run_times": ["melt and quench on a learned NEP in LAMMPS, and an anneal on PET-MAD-S 1.6, 6 runs (100 atoms): 1,146 to 1,218 s each on 4 vCPUs (AMD EPYC).", "r²SCAN+rVV10 relaxation in VASP, 6 runs (100 atoms): 342 to 924 s each on 16 vCPUs (AMD EPYC).", "r²SCAN response to a field in VASP, 4 runs (100 atoms): 739 to 1,937 s each on 16 vCPUs (AMD EPYC, Intel Xeon).", "r²SCAN+rVV10 force constants in VASP, 4 runs (100 atoms): 497 to 1,273 s each on 16 vCPUs (AMD EPYC).", "r²SCAN+rVV10 elastic constants in VASP, 6 runs (100 atoms): 724 to 1,589 s each on 16 vCPUs (AMD EPYC, Intel Xeon).", "HSE06 levels in VASP, 4 runs (100 atoms): 141 to 200 s each on 16 vCPUs (AMD EPYC, Intel Xeon).", "r²SCAN optical spectrum in VASP, 4 runs (100 atoms): 499 to 835 s each on 16 vCPUs (AMD EPYC)."]}